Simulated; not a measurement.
{"formula": "VMnAs", "space_group": "P4/nmm", "property": "shifts of the vibrations at Γ with pressure", "method": {"name": "harmonic modes at Γ, from force constants by displacements in r²SCAN, in cells with 2% less and more volume, with the shape and atoms relaxed, in the same magnetic order", "program": "The DFT code, with our own scripts for the modes and their slopes", "known_error": "In our only test on a metal, Sb, the slope was nearly twice the measured one, while in 14 insulators without moments, half of 62 measured slopes, all under 10 cm⁻¹ per GPa, were met within 0.4."}, "notes": ["A Grüneisen parameter is −d ln ν/d ln V, and a slope is that times the frequency over the bulk modulus, both at zero pressure and 0 K.", "In our tests, two codes' Grüneisen parameters differed by up to 0.15 for lines above 170 cm⁻¹, and mostly by up to 0.4 for those from 90 to 150, and none under 90 was compared. For a line near 90 cm⁻¹ that pressure softens fast, they were −5.9 and −4.4.", "The k-points can move a metal's low modes far: in our tests a denser mesh raised one by half in one metal, and made a large imaginary one real in another.", "The remaining notes are on the crystal's structure and ground state.", "r²SCAN can give a metal moments that are too large, or that the real one lacks, and can choose the wrong order.", "r²SCAN's large moments on Mn made several metals' volumes over 5% too large in our tests."], "caution": "Some of these results are doubtful; see the notes after them.", "values": {"highest_mode_slope_cm-1_per_GPa": null, "highest_mode_gruneisen_parameter": null, "least_gruneisen_parameter_of_modes_from_50_cm-1": null, "modes": [{"frequency_cm-1": 106, "symmetry": "Eg", "allowed_in": "Raman", "gruneisen_parameter": 1.3, "slope_cm-1_per_GPa": 1.2, "kinetic_energy_and_motion": "Mn 59%, As 39%"}, {"frequency_cm-1": 152, "symmetry": "Eu", "allowed_in": "infrared", "gruneisen_parameter": 2.1, "slope_cm-1_per_GPa": 2.8, "kinetic_energy_and_motion": "Mn 64%, V 32%; stretches Mn–As"}, {"frequency_cm-1": 174, "symmetry": "A1g", "allowed_in": "Raman", "gruneisen_parameter": 1.44, "slope_cm-1_per_GPa": 2.2, "kinetic_energy_and_motion": "Mn 74%, As 26%"}, {"frequency_cm-1": 190, "symmetry": "Eg", "allowed_in": "Raman", "gruneisen_parameter": 2.27, "slope_cm-1_per_GPa": 3.8, "kinetic_energy_and_motion": "As 48%, Mn 40%; stretches Mn–As"}, {"frequency_cm-1": 229, "symmetry": "A2u", "allowed_in": "infrared", "gruneisen_parameter": 2.06, "slope_cm-1_per_GPa": 4.2, "kinetic_energy_and_motion": "Mn 70%, As 20%; stretches Mn–As"}, {"frequency_cm-1": 239, "symmetry": "Eu", "allowed_in": "infrared", "gruneisen_parameter": 1.05, "slope_cm-1_per_GPa": 2.2, "kinetic_energy_and_motion": "As 54%, V 40%; stretches V–As and Mn–As"}, {"frequency_cm-1": 242, "symmetry": "A1g", "allowed_in": "Raman", "gruneisen_parameter": 1.74, "slope_cm-1_per_GPa": 3.7, "kinetic_energy_and_motion": "As 74%, Mn 26%; stretches Mn–As and V–As"}, {"frequency_cm-1": 314, "symmetry": "Eg", "allowed_in": "Raman", "gruneisen_parameter": 1.57, "slope_cm-1_per_GPa": 4.3, "kinetic_energy_and_motion": "V 86%; stretches V–As"}, {"frequency_cm-1": 317, "symmetry": "A2u", "allowed_in": "infrared", "gruneisen_parameter": 1.09, "slope_cm-1_per_GPa": 3.1, "kinetic_energy_and_motion": "V 62%, As 38%; stretches V–As"}, {"frequency_cm-1": 321, "symmetry": "B1g", "allowed_in": "Raman", "gruneisen_parameter": null, "slope_cm-1_per_GPa": null, "kinetic_energy_and_motion": "V 100%; stretches V–As"}], "bulk_modulus_GPa": 113, "percent_change_of_axes_for_1_percent_of_volume": {"a": 0.38, "c": 0.24}}, "structure": {"origin_choice": 2, "cell": {"a": 3.723, "c": 6.461}, "sites": [["V", "2a", 0.75, 0.25, 0], ["Mn", "2c", 0.25, 0.25, 0.3411], ["As", "2c", 0.25, 0.25, 0.7308]], "relaxed_in": "r²SCAN", "starting_structure": "a measured one from the Crystallography Open Database"}, "ground_state": {"method": "r²SCAN", "program": "dft", "energy_above_hull_meV_per_atom": 0, "magnetic_order": "antiferromagnetic"}, "notes_on_the_results": {"notes": ["The line at 321 cm⁻¹ moves too unevenly on the two sides to have a single slope. Squeezing and stretching give Grüneisen parameters of 0.40 and 0.97. Any other figure for such a line is the mean of the two sides', and counts as no value.", "If it's really a metal, free electrons largely hide the infrared lines.", "A separate calculation of its harmonic spectrum, by frozen waves, found no imaginary mode at its own wavevectors.", "The remaining notes are on the crystal's structure and ground state.", "Learned potentials relaxed some other structures of this formula and put them higher, and DFT didn't calculate them, so one may still be lower."]}, "run_times": {"this_property": ["r²SCAN relaxation in a fixed cell, 5 runs (6 atoms, 968 k-points, spin-polarised): from 10 s (1 step) to 23 s (4 steps) on 16 vCPUs (AMD EPYC), summing to 80 s.", "r²SCAN finite-difference Γ-point phonons with their ground state, 3 runs (6 atoms, 968 k-points, spin-polarised): 6.2 to 7.5 min each on 16 vCPUs (AMD EPYC), summing to 21 min.", "Together these used 5.9 vCPU-hours."]}}